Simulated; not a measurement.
{"formula": "CaYSc2S4", "space_group": "P2/m", "property": "relaxed structure and formation energy", "method": {"name": "r²SCAN", "program": "dft", "known_error": "On compounds other than oxides and halides in our tests, it missed measured formation enthalpies by 0.06 eV per atom and volumes by 1.6% on average. Its competing phases and elements may have used any of our builds. Put on one zero, their energies agreed within 0.13 meV per atom in nine of ten, but about one magnetic run in fifty ended in another state."}, "notes": ["A learned potential took the relaxation's first steps, and DFT finished it. No distortion of lower symmetry was looked for, except any that an order of spins or orbitals brings, so the crystal may be unstable against one.", "The hull is built from a list of measured and predicted phases of these elements, in the same method. Most of those were relaxed by a learned potential and then loosely by DFT, which in a few left the potential's cell as it was.", "In our tests the cohesive energies of 22 transition metals missed by 0.4 eV per atom on average, and a compound carries its elements' errors in proportion.", "The states at the Fermi level are averaged over about 0.1 eV.", "A label such as Sc1 counts that element's sites, in the structure's order.", "Our list of phases has no other structure of this formula, so none was compared."], "values": {"formation_energy_eV_per_atom": -2.206, "energy_above_hull_meV_per_atom": 37, "cohesive_energy_eV_per_atom": 5.47, "band_gap_eV": 0.0, "states_at_fermi_level_per_eV_per_atom": 0.47, "unenhanced_sommerfeld_coefficient_mJ_per_K2_per_mol_of_atoms": 1.1, "density_g_per_cm3": 3.67, "volume_Å3_per_atom": 19.62, "magnetic_order": "none", "dimensions_of_bonding": 3, "is_polar": false, "nearest_neighbours_Å": {"Sc–S": 2.64, "Y–S": 2.75, "Ca–S": 2.76}, "neighbours": {"Ca": "6 S at 2.76 Å [CaS₆ octahedron, angles 87 to 93°]", "Y": "6 S (2 at 2.75 and 4 at 2.76 Å) [YS₆ octahedron]", "Sc1": "6 S at 2.64 Å [ScS₆ octahedron]", "Sc2": "6 S at 2.64 Å [ScS₆ octahedron]", "S1": "3 Sc at 2.64 Å, 2 Y at 2.76 Å and 1 Ca at 2.76 Å", "S2": "3 Sc at 2.64 Å, 1 Y at 2.75 Å and 2 Ca at 2.76 Å"}, "shortest_distances_of_other_pairs_Å": {"Ca–Ca": 3.8, "Y–Y": 3.8, "Sc–Sc": 3.8, "Ca–Y": 3.81, "Ca–Sc": 3.81, "Y–Sc": 3.81}, "lowest_mixture_of_other_formulas": [{"formula": "ScS", "space_group": "P6_3/mmc", "share_of_atoms": 0.5, "formation_energy_eV_per_atom": -2.123, "structure_is_by_analogy": true}, {"formula": "CaY2S3", "space_group": "P-3m1", "share_of_atoms": 0.375, "formation_energy_eV_per_atom": -2.333, "structure_is_by_analogy": true}, {"formula": "CaS", "space_group": "Fm-3m", "share_of_atoms": 0.125, "formation_energy_eV_per_atom": -2.461, "structure_is_from": "the Materials Project"}], "energy_above_that_mixture_meV_per_atom": 37}, "structure": {"cell": {"a": 6.61, "b": 3.804, "c": 6.613, "beta": 109.26}, "sites": [["Ca", "1a", 0, 0, 0], ["Y", "1e", 0.5, 0.5, 0], ["Sc", "1f", 0, 0.5, 0.5], ["Sc", "1g", 0.5, 0, 0.5], ["S", "2m", 0.2453, 0, 0.7341], ["S", "2n", 0.2568, 0.5, 0.2669]], "relaxed_in": "r²SCAN", "before_relaxation": {"source": "a calculated one from the Alexandria database", "space_group": "P2/m", "cell": {"a": 6.629, "b": 3.805, "c": 6.632, "beta": 109.12}, "sites": [["Ca", "1a", 0, 0, 0], ["Y", "1e", 0.5, 0.5, 0], ["Sc", "1f", 0, 0.5, 0.5], ["Sc", "1g", 0.5, 0, 0.5], ["S", "2m", 0.2448, 0, 0.7338], ["S", "2n", 0.2567, 0.5, 0.2674]]}}, "notes_on_the_results": {"notes": ["Through its 6 S, Ca shares edges with 2 Ca, 4 Y and 6 Sc, and corners with 6 Sc. Through its 6 S, Y shares edges with 4 Ca, 2 Y and 6 Sc, and corners with 6 Sc. Through its 6 S, Sc1 shares edges with 4 Ca, 2 Y and 6 Sc, and corners with 6 Y. Through its 6 S, Sc2 shares edges with 2 Ca, 4 Y and 6 Sc, and corners with 6 Ca.", "The formation energy is relative to fcc Ca, hcp Y (ferromagnetic in r²SCAN, unlike the real metal; the moments lower that metal by about 40 meV per Y atom), hcp Sc (ferromagnetic in r²SCAN, unlike the real metal; the moments lower that metal by about 40 meV per Sc atom) and orthorhombic S₈.", "No lower state came from starting with parallel or opposed spins."]}, "run_times": {"relaxation_and_ground_state": ["The learned potential PET-MAD, first guess at the structure, which DFT may not use (8 atoms): 14 s on 4 vCPUs (AMD EPYC).", "r²SCAN single point, 9 runs (8 atoms): from 11 s (240 k-points, light settings) to 20 s (224 k-points, spin-polarised, light settings) on 4 vCPUs (AMD EPYC), summing to 2.2 min.", "r²SCAN single point, 5 runs: from 9 s (8 atoms, 616 k-points) to 46 s (16 atoms, 120 k-points, spin-polarised, light settings) on 16 vCPUs, summing to 96 s.", "r²SCAN relaxation, 2 runs (8 atoms): 12 s (616 k-points, 3 steps) and 14 s (240 k-points, 5 steps) on 16 vCPUs (AMD EPYC).", "r²SCAN single point with band energies (8 atoms, 250 k-points, bands at 394 k-points): 12 s on 16 vCPUs (AMD EPYC).", "Together these used 45 vCPU-minutes."]}}